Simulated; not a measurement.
{"formula": "Fe2CoZnN", "space_group": "P4/mmm", "property": "electric field gradients and quadrupole couplings", "method": {"name": "r²SCAN", "program": "dft", "known_error": "In our tests on 74 crystals, none a known magnet or with a U, 83 quadrupole couplings lay typically 10% from the measured ones, but small ones can be far off, and in four salts with nearly degenerate d orbitals Fe's Mössbauer splittings were mostly 1.6 to 3 times too large."}, "notes": ["The gradients are for atoms at rest. Vzz is the tensor's principal value of largest size. A coupling is the size of eQVzz/h, for the isotope's tabulated quadrupole moment Q (Stone, IAEA, INDC(NDS)-0833, 2021).", "The gradients are those of the magnetic state, whose order, uneven filling of the orbitals or slight distortion can give a site a gradient or an asymmetry that the structure's symmetry forbids. Where it makes a site's atoms differ, the largest is given. An NQR line leaves out the hyperfine field of that order, which would split it.", "The remaining notes are on the crystal's structure and ground state.", "r²SCAN can give a metal moments that are too large, or that the real one lacks, and can choose the wrong order."], "caution": "Some of these results are doubtful; see the notes after them.", "structure": {"cell": {"a": 3.774, "c": 3.769}, "sites": [["Fe", "2e", 0, 0.5, 0.5], ["Co", "1a", 0, 0, 0], ["Zn", "1c", 0.5, 0.5, 0], ["N", "1b", 0, 0, 0.5]], "relaxed_in": "r²SCAN", "starting_structure": "a calculated one from the Open Quantum Materials Database"}, "values": {"sites": {"Fe": {"Vzz_1e21_V_per_m2": -8.44, "asymmetry": 0.13}, "Co": {"Vzz_1e21_V_per_m2": -5.59, "asymmetry": 0.0, "Vzz_axis": "along c (towards a neighbouring N)", "isotope": "59Co", "quadrupole_coupling_size_MHz": 56.8, "highest_NQR_line_MHz": 12.2}, "Zn": {"Vzz_1e21_V_per_m2": -0.08, "asymmetry": 0.0, "isotope": "67Zn", "quadrupole_coupling_size_MHz": 0.223, "highest_NQR_line_MHz": 0.067}, "N": {"Vzz_1e21_V_per_m2": 0.64, "asymmetry": 0.0, "isotope": "14N", "quadrupole_coupling_size_MHz": 0.314, "highest_NQR_line_MHz": 0.236}}}, "ground_state": {"method": "r²SCAN", "program": "dft", "energy_above_hull_meV_per_atom": 81, "magnetic_order": "ferromagnetic"}, "notes_on_the_results": {"notes": ["By Löwdin's projections, Co's d orbitals hold 7.85 electrons, and dxy + dx²−y² − (dxz + dyz)/2 − dz² is +0.21, with z along the axis of Vzz. These counts move charge from anions to cations, so they compare only between sites with like neighbours, and to about 0.03 electron. A positive imbalance makes Vzz more positive, but uneven p orbitals, which aren't counted, often outweigh it.", "At Fe, Zn and N, a coarser mesh of k-points may change the gradient by up to a quarter, or by 0.04 × 10²¹ V/m² where it is small."]}, "run_times": {"this_property": ["r²SCAN single point with electric field gradients (5 atoms, 6,750 k-points, spin-polarised): 42 s on 16 vCPUs (AMD EPYC).", "r²SCAN single point with electric field gradients (5 atoms, 3,528 k-points, spin-polarised): 78 s on 4 vCPUs (AMD EPYC).", "r²SCAN single point (5 atoms, 1,458 k-points, spin-polarised): 42 s on 4 vCPUs (AMD EPYC).", "Together these used 19 vCPU-minutes."]}}